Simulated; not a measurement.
{"formula": "Sc2Ni4Zn3", "space_group": "Cmce", "property": "optical response and colour of a metal", "method": {"name": "r²SCAN", "program": "dft", "known_error": "In our tests on 21 metals, its reflectance near 633 nm missed the measured one by 4 percentage points in the median, but by 19 to 28 in copper, TiN and AuAl₂, and in an earlier test by 38 in VN."}, "notes": ["The spectrum is that of independent particles, without local fields or spin–orbit coupling. The free electrons' damping isn't calculated, but taken as 0.1 eV. The transitions between bands are smeared by 0.1 eV, and their lifetimes, which would smooth peaks and dips, are left out.", "A reflectance is a flat surface's at normal incidence, and the colour is that of its mirror reflection in daylight. They and ε are means over polarisations. The film is free-standing and has that mean ε, and the sunlight is AM1.5G. The sphere is far smaller than the wavelength, and a value for a range is a mean over photon energy.", "The lowest plasmon is taken as the first energy at which ε₁ rises through zero with an ε₂ under 2, or under 5 if that zero is sharp. The strongest peak of energy loss can lie far higher. Over 8 eV ε₁ often grazes zero, so the plasmon can be many eV wide, and another zero could have counted. Its energy hasn't been tested against measurement."], "structure": {"cell": {"a": 5.088, "b": 14.697, "c": 6.73}, "sites": [["Sc", "8f", 0, 0.1032, 0.4097], ["Ni", "8e", 0.25, 0.4276, 0.25], ["Ni", "8f", 0, 0.1653, 0.0171], ["Zn", "4a", 0, 0, 0], ["Zn", "8e", 0.25, 0.2631, 0.25]], "relaxed_in": "r²SCAN", "starting_structure": "a calculated one from the Alexandria database"}, "values": {"unscreened_plasma_energy_of_free_electrons_eV": 2.99, "least_unscreened_plasma_energy_over_polarisations_eV": 2.15, "polarisation_of_plasmon_and_onset": "along b", "lowest_plasmon_eV": 13.22, "interband_onset_eV": null, "reflectance_percent": {"450 nm": 55, "550 nm": 58, "633 nm": 62, "650 nm": 63}, "permittivity_at_633_nm": {"ε1": -7.5, "ε2": 20}, "interband_ε2": {"0.5 eV": 107, "0.75 eV": 76, "1 eV": 44, "1.25 eV": 33, "1.5 eV": 29, "2 eV": 19, "3 eV": 13, "5 eV": 5.3}, "plasmonic_quality_−ε1/ε2_at_633_nm": 0.38, "colour_CIELAB": {"L*": 81, "a*": 2, "b*": 3, "C*": 4}, "sunlight_absorbed_by_an_opaque_piece_percent": 35, "daylight_through_a_10_nm_film_percent": 24, "width_of_hyperbolic_range_eV": 0.0, "absorption_of_a_small_sphere_in_water_um2_per_um3": {"400 to 700 nm": 16, "700 to 1350 nm": 4.3}, "mean_interband_ε2_from_800_to_2500_nm": 54}, "ground_state": {"method": "r²SCAN", "program": "dft", "energy_above_hull_meV_per_atom": 53, "magnetic_order": "none"}, "notes_on_the_results": {"notes": ["The free electrons' plasma energy is 2.99 eV (2.2 along a, 3.5 along b and 3.1 along c). The plasmon is given for light polarised along b, where the crystal conducts best. With the transitions between bands, the lowest plasmon lies at 13.22 eV, where that polarisation's ε₁ rises through zero and ε₂, with the free electrons' part, is 1.0.", "For light polarised along b, the ε₂ of the transitions between bands is already over 1 at 0.3 eV, the lowest energy that is looked at, so no onset is given. A clear window, in which it stays under 1 just above the plasmon, is looked for only where the plasmon lies under 5 eV.", "The absorption of a small sphere of it in water has no strong, clear peak between 0.5 and 5 eV, but rises to 101 μm² per μm³ by 5 eV. The sphere's plasmon needs ε₁ near −3.5 and a small ε₂.", "From 0.3 eV, the lowest energy that is looked at, to 0.79 eV, ε₁ is negative for one polarisation and positive for another. But to count as hyperbolic it has to be larger in size than ε₂ in both, and no such range is 0.05 eV wide. Within that stretch it comes nearest at 0.44 eV, where ε is 28 + 90i along a, −67 + 156i along b and −27 + 132i along c."]}, "run_times": {"this_property": ["r²SCAN single point with independent-particle optics (18 atoms, 240 k-points, 120-point k-mesh for the optics, 270 bands, k·p interpolation between the k-points): 1.9 min on 16 vCPUs (Intel Xeon)."]}}